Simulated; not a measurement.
{"formula": "Fe3Co3Si2", "space_group": "R3m", "property": "relaxed structure and formation energy", "method": {"name": "r²SCAN", "program": "dft", "known_error": "On magnetic metals in our tests, it missed measured formation enthalpies by 0.08 eV per atom and volumes by 2% on average. Its competing phases and elements may have used one too. Put on one zero, their energies agreed within 0.13 meV per atom in nine of ten, but about one magnetic run in fifty ended in another state."}, "notes": ["A learned potential took the relaxation's first steps, and DFT finished it. No distortion of lower symmetry was looked for, except any that an order of spins or orbitals brings, so the crystal may be unstable against one.", "The hull is built from a list of measured and predicted phases of these elements, in the same method. Most of those were relaxed by a learned potential and then loosely by DFT, which in a few left the potential's cell as it was.", "In our tests the cohesive energies of 22 transition metals missed by 0.4 eV per atom on average, and a compound carries its elements' errors in proportion.", "The states at the Fermi level are averaged over about 0.1 eV.", "A label such as Fe1 counts that element's sites, in the structure's order.", "The formation energy is relative to ferromagnetic bcc Fe, ferromagnetic fcc Co (lower in r²SCAN than its usual form) and diamond Si.", "Our list of phases has no other structure of this formula, so none was compared.", "The relaxed crystal is itself among the listed phases, one from the Materials Project.", "r²SCAN puts the magnetic metals Cr, Fe and Co too low in energy beside many of their compounds, so one that has been made can seem unstable, most of all where that element is among its competing phases. In our tests, the formation energies of CoSb, Co₂P, Zr₂Co, HfCo₂, FeGe, FeSi and Cr₃Si lay about 0.1 to 0.2 eV per atom above measured ones, but those of Pt's alloys with Cr or Fe (CrPt₃, FePt, FePt₃ and Fe₃Pt) lay about as far below.", "r²SCAN can give a metal moments that are too large, or that the real one lacks, and can choose the wrong order."], "values": {"formation_energy_eV_per_atom": -0.383, "energy_above_hull_meV_per_atom": 0, "cohesive_energy_eV_per_atom": 5.07, "band_gap_eV": 0.0, "states_at_fermi_level_per_eV_per_atom": 0.18, "unenhanced_sommerfeld_coefficient_mJ_per_K2_per_mol_of_atoms": 0.42, "density_g_per_cm3": 7.66, "volume_Å3_per_atom": 10.85, "magnetic_order": "ferromagnetic", "kind_of_order_is_decided_in_this_method": true, "net_moment_μB_per_formula_unit": 11.0, "dimensions_of_bonding": 3, "is_polar": true, "nearest_neighbours_Å": {"Co–Si": 2.4, "Fe–Co": 2.4, "Fe–Fe": 2.4, "Fe–Si": 2.4}, "neighbours": {"Fe1": "1 Fe at 2.40 Å, 7 Co (3 at 2.40, 1 at 2.41 and 3 at 2.42 Å) and 6 Si (3 at 2.79 and 3 at 2.81 Å)", "Fe2": "4 Fe (1 at 2.40 and 3 at 2.41 Å), 4 Si (1 at 2.40 and 3 at 2.41 Å) and 6 Co at 2.80 Å", "Fe3": "3 Fe at 2.41 Å, 5 Co at 2.43 Å and 6 Si (3 at 2.77 and 3 at 2.78 Å)", "Co1 and Co3": "7 Fe (4 at 2.40 to 2.43 and 3 at 2.80 Å), 4 Si at 2.40 to 2.43 Å and 3 Co at 2.77 to 2.78 Å", "Co2": "4 Fe (3 at 2.42 and 1 at 2.43 Å), 4 Si (3 at 2.42 and 1 at 2.44 Å) and 6 Co (3 at 2.77 and 3 at 2.78 Å)", "Si1": "7 Co (3 at 2.40, 1 at 2.41 and 3 at 2.42 Å) and 7 Fe (1 at 2.40, 3 at 2.78 and 3 at 2.81 Å)", "Si2": "9 Fe (3 at 2.41, 3 at 2.77 and 3 at 2.79 Å) and 5 Co (1 at 2.42, 3 at 2.43 and 1 at 2.44 Å)"}, "shortest_distances_of_other_pairs_Å": {"Si–Si": 3.91}, "lowest_mixture_of_other_formulas": [{"formula": "Fe4Co5Si3", "space_group": "Imm2", "share_of_atoms": 0.9, "formation_energy_eV_per_atom": -0.4, "structure_is_from": "our own calculations"}, {"formula": "Fe3Si", "space_group": "Pm-3n", "share_of_atoms": 0.1, "formation_energy_eV_per_atom": -0.217, "structure_is_from": "our own calculations"}], "energy_above_that_mixture_meV_per_atom": -2}, "measured": ["Measured on Fe1.5Co1.5Si (alloy, Fm-3m): saturation moment per atom 1.405 μB (1.8 K, SQUID magnetometry)."], "structure": {"cell": {"a": 3.943, "c": 19.337}, "sites": [["Fe", "3a", 0, 0, 0], ["Fe", "3a", 0, 0, 0.1241], ["Fe", "3a", 0, 0, 0.4988], ["Co", "3a", 0, 0, 0.373], ["Co", "3a", 0, 0, 0.6244], ["Co", "3a", 0, 0, 0.8755], ["Si", "3a", 0, 0, 0.2483], ["Si", "3a", 0, 0, 0.7504]], "relaxed_in": "r²SCAN", "before_relaxation": {"source": "a calculated one from the Materials Project", "space_group": "R3m", "cell": {"a": 3.942, "c": 19.331}, "sites": [["Fe", "3a", 0, 0, 0], ["Fe", "3a", 0, 0, 0.124], ["Fe", "3a", 0, 0, 0.4987], ["Co", "3a", 0, 0, 0.373], ["Co", "3a", 0, 0, 0.6244], ["Co", "3a", 0, 0, 0.8755], ["Si", "3a", 0, 0, 0.2483], ["Si", "3a", 0, 0, 0.7503]]}}, "notes_on_the_results": {"notes": ["The Fe₃Si in the mixture lies 15 meV per atom below a measured form, which is in space group Fm-3m (COD 9015475)."]}, "run_times": {"relaxation_and_ground_state": ["r²SCAN single point, 15 runs: from 10 s (8 atoms, 108 k-points, spin-polarised) to 2.8 min (16 atoms, 675 k-points, spin-polarised) on 4 vCPUs, summing to 11 min.", "r²SCAN single point, 5 runs (spin-polarised): from 18 s (8 atoms, 1,323 k-points) to 63 s (16 atoms, 256 k-points, light settings) on 16 vCPUs, summing to 2.8 min.", "r²SCAN relaxation, 3 runs (spin-polarised): from 44 s (8 atoms, 500 k-points, 5 steps) to 6.6 min (16 atoms, 240 k-points, 7 steps) on 4 vCPUs (Intel Xeon), summing to 8.3 min.", "r²SCAN single point, 24 runs (8 atoms, 500 k-points, spin-polarised, light settings): 33 s to 7.9 min each on 4 vCPUs, summing to 84 min.", "r²SCAN single point, 7 runs (16 atoms, spin-polarised, light settings): from 86 s to 4.3 min (both of those: 256 k-points) on 16 vCPUs, summing to 16 min.", "r²SCAN single point, 6 runs (16 atoms, spin-polarised, light settings): from 29 s (256 k-points) to 60 s (250 k-points) on one H100 GPU, summing to 4.0 min.", "r²SCAN single point, with its SCF unconverged, 4 runs (16 atoms, spin-polarised, light settings): from 4.7 min (256 k-points) to 19 min (250 k-points) on 4 vCPUs, summing to 35 min.", "r²SCAN single point with band energies, 2 runs (8 atoms, 1,323 k-points, spin-polarised): 40 s (bands at 9 k-points) and 61 s (bands at 266 k-points) on 4 vCPUs (Intel Xeon 6975P-C).", "Together these used 14 vCPU-hours and 4.0 min of an H100."]}}